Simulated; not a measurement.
{"formula": "RbTcI6", "space_group": "C2/m", "property": "magnetic ground state among collinear orders", "method": {"name": "r²SCAN+rVV10", "program": "dft", "known_error": "On oxides and halides that come out as metals without a U in our tests, it told rightly whether a magnet has a net moment or is an antiferromagnet in 25 of 44, and gave moments to 32 of 38 that have no magnetic order. Its competing phases and elements may have used any of our builds. Put on one zero, their energies agreed within 0.13 meV per atom in nine of ten, but about one magnetic run in fifty ended in another state."}, "notes": ["The moments are spins alone, and a site's is that within a sphere whose radius is about 0.4 of its atom's shortest bond. That holds only a third to three quarters of a 4d or 5d ion's spin.", "A label such as I1 counts that element's sites, in the structure's order.", "The values with spin–orbit coupling rest on a further run, with no atom moved and the spins started along c. All the others leave it out.", "Without a U, r²SCAN+rVV10 can turn an insulating oxide or halide with moments into a metal.", "r²SCAN+rVV10 can give a metal moments that are too large, or that the real one lacks, and can choose the wrong order."], "caution": "Some of these results are doubtful; see the notes after them.", "values": {"magnetic_order": "ferromagnetic", "kind_of_order_is_decided_in_this_method": true, "net_moment_μB_per_formula_unit": 2.73, "magnetisation_T": 0.095, "site_moments_μB": {"Tc": 2.21, "I1": -0.06, "I2": 0.04}, "spin_polarisation_at_fermi_level_percent": -5, "with_spin_orbit": {"sizes_of_spin_moments_μB": {"Tc": 2.2}, "net_spin_moment_μB_per_formula_unit": 2.93}, "without_it_on_the_same_k_points": {"sizes_of_spin_moments_μB": {"Tc": 2.21}, "net_spin_moment_μB_per_formula_unit": 2.76}, "list_of_orders": [{"order": "parallel spins", "energy_meV_per_magnetic_atom": 0}, {"order": "spins opposed in none of the Tc–Tc pairs at 6.87 Å and all at 8.59 Å", "energy_meV_per_magnetic_atom": 5.4}, {"order": "spins opposed in half of the Tc–Tc pairs at 6.87 Å and none at 8.59 Å", "energy_meV_per_magnetic_atom": 7.1}, {"order": "spins opposed in all of the Tc–Tc pairs at 6.87 Å and none at 8.59 Å", "energy_meV_per_magnetic_atom": 15.1}]}, "structure": {"cell": {"a": 11.493, "b": 7.503, "c": 9.493, "beta": 125.5}, "sites": [["Rb", "2a", 0, 0, 0], ["Tc", "2c", 0, 0, 0.5], ["I", "4i", 0.2376, 0, 0.5036], ["I", "8j", 0.1201, 0.2517, 0.7542]], "relaxed_in": "r²SCAN+rVV10", "starting_structure": "a calculated one from the Alexandria database"}, "ground_state": {"method": "r²SCAN+rVV10", "program": "dft", "energy_above_hull_meV_per_atom": 92}, "notes_on_the_results": {"notes": ["By their coarse meshes of k-points, the list's energies can be several meV off.", "The polarisation is averaged over about 0.1 eV, and is negative since it favours the minority spin.", "This is the lowest state found from seven collinear starts. The list's distances and energies, per Tc, are from rougher runs with fewer k-points, on the structure relaxed from parallel spins. With the two compared states relaxed and with the full k-points, the best other state lies 4.2 meV per Tc higher. The list leaves out further states, from +22 up."]}}